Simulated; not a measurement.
{"formula": "BaSrAuSb", "space_group": "F-43m", "property": "electronic permittivity and Born charges", "method": {"name": "HSE06 perturbation theory, with the ions held, on the structure from r²SCAN+rVV10", "program": "dft", "known_error": "In our tests of HSE06 on 19 crystals without moments, the electronic permittivity was typically 2% from the measured one, and at worst 35% too low."}, "notes": ["The indices and the reflectance, at normal incidence, hold well below the gap and above the vibrations, and the polarisability is by Clausius and Mossotti's relation.", "The structure's stability wasn't tested in HSE06.", "The values leave out spin–orbit coupling.", "The remaining notes are on the crystal's structure and ground state.", "Without spin–orbit coupling, a narrow gap in r²SCAN+rVV10 of a compound of Sb, Te, Hg or Tl can be too wide as well as too narrow."], "caution": "Some of these results are doubtful; see the notes after them.", "structure": {"cell": {"a": 8.028}, "sites": [["Ba", "4a", 0, 0, 0], ["Sr", "4b", 0.5, 0.5, 0.5], ["Au", "4c", 0.25, 0.25, 0.25], ["Sb", "4d", 0.75, 0.75, 0.75]], "relaxed_in": "r²SCAN+rVV10", "starting_structure": "a calculated one from the Alexandria database"}, "values": {"electronic_permittivity": 16.4, "refractive_index": 4.06, "principal_refractive_indices": [4.056, 4.056, 4.056], "birefringence": 0.0, "reflectance_below_the_gap": 0.365, "electronic_polarisability_Å3_per_formula_unit": 25.9, "electronic_permittivity_tensor": [[16.4, 0, 0], [0, 16.4, 0], [0, 0, 16.4]], "born_charges_e": [{"site": "Ba", "mean": 2.76}, {"site": "Sr", "mean": 2.69}, {"site": "Au", "mean": -0.94}, {"site": "Sb", "mean": -4.51}]}, "ground_state": {"method": "r²SCAN+rVV10", "program": "dft", "energy_above_hull_meV_per_atom": 29, "magnetic_order": "none"}, "notes_on_the_results": {"notes": ["Where the gap without exact exchange is narrow or closed, as it is here, HSE06's electronic permittivity can be far off."]}, "run_times": {"this_property": ["HSE06 single point (4 atoms, 4×4×4 k-mesh): 10 s on 16 vCPUs (AMD EPYC).", "HSE06 DFPT permittivity and Born charges with their ground state (4 atoms, 4×4×4 k-mesh, 10×10×10 k-mesh for the field's response in a reduced basis, 12×12×12 k-mesh for the sum of the electric susceptibility, 3×3×3 k-mesh for the exact exchange in that response): 2.4 min on 16 vCPUs (Intel Xeon).", "Together these used 41 vCPU-minutes."]}}